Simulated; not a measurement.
{"material": "Pm-3n W(111) on R-3m PdCoO₂(0001)", "family": "joints between two conductors", "design": {"substrate": "PdCoO2", "film": "W Pm-3n", "fit": 1}, "method": "One abrupt interface between two stoichiometric slabs in vacuum, at 0 K, with the film strained to the substrate. Indices are on the axes of each space group's standard setting. Each crystal was relaxed beforehand in r²SCAN+rVV10 in VASP. The learned potential PET-MAD ranked its faces and endings, and with D3 chose the arrangement, and but for magnetic metals and some other magnets set the film's thinning and inner displacements and each slab's far face, which DFT holds as they are. r²SCAN+rVV10 in our DFT code (PAW, 480 eV, dipole correction) relaxed up to 6 Å on each side of the interface, and the same atoms of each slab alone, for up to three pairs of endings. The values are those of the pair with the highest work of separation less the cost of its two cuts, which is the potential's less what the bare slabs gain in DFT.", "check_against_measurements": {"summary": "The works were compared with published values for 30 pairs. The 6 pairs of solid elements, whose values rest on estimated surface energies, were 0.27 J/m² off (root mean square), but the 24 of a metal on a carbide, nitride or boride, mostly measured as liquid drops and then raised by 28% (the median by which the solid metals' calculated surface energies exceed their liquids' measured surface tensions), were 1.3 J/m² too high on average, and their differences hardly beat predicting none (1.15 against 1.26 J/m²). The work functions of 41 faces, nearly all of elements, were 0.31 eV off, and 0.11 eV too low on average. Works between other compounds, and the distance, are unchecked. About a fifth of the library was added after this comparison: most of its magnets, ordered alloys and semimetals, every crystal of over 24 atoms, and those with Pr, Nd or a noble gas.", "properties": {"work of separation": {"bar": "missed, with an error in a change of 1.18 J/m², against a bar of 0.45 and 1.44 for predicting no change", "least_change_taken_as_resolved": "1.45 J/m²"}, "contact potential": {"bar": "missed, with an error in a change of 0.41 eV, against a bar of 0.30 and 0.82 for predicting no change", "least_change_taken_as_resolved": "0.45 eV"}}}, "warnings": ["Nothing tests how far the two crystals would react in time, or whether this interface could be grown. Other faces, endings or oxygen contents can give very different values."], "caution": "Some of these results are doubtful; see the notes after them.", "substrate": {"formula": "PdCoO2", "space_group": "R-3m", "lattice_lengths_A": [2.817, 2.817, 17.74], "face": "(0001)", "cells_in_the_ending": 1, "outer_planes_before_relaxing": "Pd, O at 2.0 Å, Co at 3.0 Å", "on_the_relaxed_bare_face": "each element's outermost atom lies at a depth of 0.0 Å for Pd, 2.0 Å for O and 3.0 Å for Co", "bare_work_function_eV": 4.52}, "film": {"formula": "W", "space_group": "Pm-3n", "lattice_lengths_A": [5.037, 5.037, 5.037], "face": "(111)", "cells_in_the_ending": 1, "outer_planes_before_relaxing": "W₃, W at 0.7 Å, W₃ at 1.5 Å, W at 2.2 Å", "note": "The lattice lengths are the unstrained crystal's, and the bare levels the strained film's.", "bare_work_function_eV": 4.39}, "fit": "1 cell of W(111) on 7 of PdCoO₂(0001), with [1-10] along [41-50], in 48.1 Å² and 88 atoms; the film is strained by +4.6% and +4.6% in the plane and −4.1% along its normal", "values": {"work_of_separation_J_per_m2": 6.07, "shortest_distance_across_A": 2.5, "contact_potential_eV": -0.13}, "standard_errors": {}, "definitions": {"work_of_separation_J_per_m2": "The energy to part the interface into two relaxed slabs, with the film still strained.", "shortest_distance_across_A": "The shortest distance between an atom of the substrate and one of the film.", "contact_potential_eV": "The film's work function less the substrate's, on the bare faces that join."}, "search": ["the learned potential PET-MAD, with D3's dispersion, relaxed 128 placings of 4 pairs of endings, and has a work of separation of 5.99 J/m² for this one", "PdCoO₂ ends, before relaxing and in one cell of its face, in Pd, O at 2.0 Å, Co at 3.0 Å", "W ends, before relaxing and in one cell of its face, in W₃, W at 0.7 Å, W₃ at 1.5 Å, W at 2.2 Å"], "other_endings": ["in the same DFT with W ending in W, W₃ at 0.7 Å, W at 1.5 Å, W₃ at 2.2 Å, which ranks 0.26 J/m² behind: contact potential −0.33 eV and work of separation 5.82 J/m², with a bare work function of 4.20 eV for W and W–Pd nearest across (its joined cell's furthest atom, of Pd, moved 0.36 Å)", "in the same DFT with PdCoO₂ ending in O, Co at 1.0 Å, O at 1.9 Å and W ending in W, W₃ at 0.7 Å, W at 1.5 Å, W₃ at 2.2 Å, which ranks 1.07 J/m² behind: contact potential −3.69 eV and work of separation 4.98 J/m², with a bare work function of 7.89 eV for PdCoO₂, a bare work function of 4.20 eV for W and W–O nearest across (its joined cell's furthest atom, of W, moved 0.27 Å)"], "bonding": "shortest distance across 2.50 Å (W–Pd, the film's atom first); contacts within 1.17 times their covalent radii and 0.7 Å of both atoms' shortest: W–Pd 31.2 per nm² at 2.50–2.76 Å", "structure": {"cell_A": [[-1.409, 7.319, 0.0], [-5.634, -4.879, 0.0], [0.0, 0.0, 35.84]], "symbols": "O Co O Pd O Co O Pd O Co O Pd O Co O Pd O Co O Pd O Co O Pd O Co O Pd O Co O Pd O Co O Pd O Co O Pd O Co O Pd O Co O Pd O Co O Pd O Co O Pd W W W W W W W W W W W W W W W W W W W W W W W W W W W W W W W W", "substrate_atoms": 56, "positions_from_the_learned_potential_A": [[-2.82, -1.62, 7.08], [-4.23, -0.81, 7.95], [-5.63, 0.01, 8.93], [-5.63, 0.0, 10.9], [-5.63, -0.0, 12.89], [-2.82, -1.63, 13.84], [-4.23, -0.8, 14.79], [-4.15, -0.74, 16.89], [-4.22, 0.82, 7.08], [-5.63, 1.63, 7.95], [-5.63, -4.87, 8.93], [-5.63, -4.88, 10.9], [-0.0, 0.0, 12.89], [-4.24, 0.82, 13.85], [-5.63, 1.63, 14.8], [-5.63, 1.63, 17.83], [-1.41, 0.82, 7.08], [-2.82, 1.63, 7.95], [-4.22, 2.45, 8.93], [-4.22, 2.44, 10.9], [-4.22, 2.44, 12.89], [-1.41, 0.81, 13.85], [-2.82, 1.63, 14.79], [-2.85, 1.61, 16.88], [-2.82, 3.26, 7.08], [-4.23, 4.07, 7.95], [-4.22, -2.43, 8.93], [-4.22, -2.44, 10.9], [-4.23, -2.44, 12.89], [-2.82, 3.26, 13.85], [-4.24, 4.06, 14.79], [-4.33, 4.1, 16.89], [-5.63, 3.26, 7.08], [-5.63, -3.25, 7.95], [-1.41, 2.45, 8.93], [-1.41, 2.44, 10.9], [-1.41, 2.44, 12.89], [-5.64, 3.24, 13.84], [-5.63, -3.26, 14.79], [-5.6, -3.27, 16.88], [-5.63, -1.62, 7.08], [-1.41, 4.07, 7.95], [-2.82, 4.89, 8.93], [-2.81, 4.88, 10.9], [-2.82, 4.88, 12.89], [-5.63, -1.63, 13.85], [-1.4, 4.07, 14.79], [-1.41, 4.11, 16.89], [-1.41, 5.7, 7.08], [-1.41, -0.81, 7.95], [-2.82, 0.01, 8.93], [-2.81, 0.0, 10.9], [-2.81, -0.0, 12.89], [-1.39, 5.7, 13.85], [-1.39, -0.82, 14.79], [-1.39, -0.92, 16.89], [-1.41, 2.44, 28.76], [-3.98, 0.83, 28.07], [-1.5, 5.45, 28.08], [-5.77, 3.46, 28.07], [-2.8, -1.63, 27.59], [-3.13, 2.96, 26.97], [-5.72, -1.22, 26.97], [-1.0, 0.67, 26.97], [-5.64, 1.62, 26.23], [-2.52, 5.08, 25.55], [-4.2, -2.81, 25.55], [-3.14, 0.15, 25.55], [-1.41, 2.43, 24.84], [-0.32, -0.22, 24.14], [-4.25, 2.82, 24.14], [-5.28, -0.18, 24.14], [-2.81, -1.63, 23.44], [-5.28, -3.06, 22.75], [-2.82, 1.22, 22.75], [-1.75, 4.26, 22.75], [-5.63, 1.62, 21.96], [-4.5, -1.01, 21.35], [-1.43, -0.49, 21.35], [-3.92, 3.91, 21.35], [-1.41, 2.43, 20.79], [-3.87, 1.04, 19.89], [-1.38, 5.26, 19.89], [-4.6, -3.89, 19.9], [-2.81, -1.63, 19.13], [-2.98, 3.28, 18.86], [-5.53, -1.51, 18.85], [-1.35, 0.65, 18.86]], "relaxed_positions_A": [[-2.82, -1.62, 7.08], [-4.23, -0.81, 7.95], [-5.63, 0.01, 8.93], [-5.63, 0.0, 10.9], [-5.63, -0.0, 12.89], [-2.81, -1.63, 13.85], [-4.22, -0.8, 14.81], [-4.15, -0.77, 16.93], [-4.22, 0.82, 7.08], [-5.63, 1.63, 7.95], [-5.63, -4.87, 8.93], [-5.63, -4.88, 10.9], [0.0, 0.0, 12.89], [-4.24, 0.82, 13.85], [-5.63, 1.63, 14.81], [-5.63, 1.63, 17.99], [-1.41, 0.82, 7.08], [-2.82, 1.63, 7.95], [-4.22, 2.45, 8.93], [-4.22, 2.44, 10.9], [-4.22, 2.44, 12.89], [-1.41, 0.81, 13.85], [-2.82, 1.62, 14.8], [-2.81, 1.59, 16.91], [-2.82, 3.26, 7.08], [-4.23, 4.07, 7.95], [-4.22, -2.43, 8.93], [-4.22, -2.44, 10.9], [-4.22, -2.44, 12.89], [-2.82, 3.25, 13.85], [-4.24, 4.06, 14.81], [-4.29, 4.1, 16.93], [-5.63, 3.26, 7.08], [-5.63, -3.25, 7.95], [-1.41, 2.45, 8.93], [-1.41, 2.44, 10.9], [-1.41, 2.44, 12.89], [-5.63, 3.24, 13.85], [-5.63, -3.26, 14.8], [-5.6, -3.24, 16.91], [-5.63, -1.62, 7.08], [-1.41, 4.07, 7.95], [-2.82, 4.89, 8.93], [-2.81, 4.88, 10.9], [-2.82, 4.88, 12.89], [-5.63, -1.63, 13.85], [-1.4, 4.07, 14.8], [-1.43, 4.08, 16.91], [-1.41, 5.7, 7.08], [-1.41, -0.81, 7.95], [-2.82, 0.01, 8.93], [-2.81, 0.0, 10.9], [-2.81, -0.0, 12.89], [-1.39, 5.7, 13.85], [-1.39, -0.82, 14.81], [-1.39, -0.9, 16.93], [-1.41, 2.44, 28.81], [-3.98, 0.83, 28.12], [-1.5, 5.45, 28.13], [-5.77, 3.47, 28.11], [-2.8, -1.62, 27.64], [-3.13, 2.96, 27.02], [-5.72, -1.21, 27.01], [-1.0, 0.67, 27.02], [-5.64, 1.62, 26.28], [-2.52, 5.08, 25.6], [-4.2, -2.8, 25.6], [-3.14, 0.16, 25.6], [-1.41, 2.44, 24.89], [-0.32, -0.22, 24.19], [-4.25, 2.83, 24.19], [-5.28, -0.18, 24.19], [-2.81, -1.63, 23.5], [-5.27, -3.06, 22.81], [-2.83, 1.21, 22.81], [-1.76, 4.28, 22.81], [-5.63, 1.62, 22.04], [-4.52, -1.01, 21.41], [-1.43, -0.46, 21.4], [-3.91, 3.91, 21.41], [-1.41, 2.44, 20.82], [-3.85, 1.03, 19.99], [-1.4, 5.26, 19.99], [-4.6, -3.86, 19.99], [-2.81, -1.63, 19.18], [-2.99, 3.23, 18.87], [-5.56, -1.46, 18.87], [-1.3, 0.67, 18.87]], "largest_force_eV_per_A": 0.035}, "notes_on_the_results": {"warnings": ["The crystals have begun to react or mix, and the values include that. These atoms have lost at least half of their shortest bonds to their own crystal, and are bonded to the other: 1 Pd of PdCoO₂ (from O to W)."]}, "run_times": ["structure search with the learned potential PET-MAD and D3 (88 atoms): 495 s on 16 vCPUs (AMD EPYC).", "r²SCAN+rVV10 relaxation of a slab in our DFT code, 7 runs (32 to 88 atoms): 94 to 625 s each on 16 vCPUs (AMD EPYC, Intel Xeon).", "r²SCAN+rVV10 single point of a slab in our DFT code, 7 runs (32 to 88 atoms): 42 to 303 s each on 16 vCPUs (Intel Xeon)."]}